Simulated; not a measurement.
{"formula": "LiUI4Cl2", "space_group": "C2", "property": "magnetic ground state among collinear orders", "method": {"name": "r²SCAN+rVV10", "program": "dft", "known_error": "On compounds of Ce, Yb and the actinides in our tests, it told rightly whether a magnet has a net moment or is an antiferromagnet in 29 of 41, and gave moments to 30 of 43 that have no magnetic order. Its competing phases and elements may have used any of our builds. Put on one zero, their energies agreed within 0.13 meV per atom in nine of ten, but about one magnetic run in fifty ended in another state."}, "notes": ["The moments are spins alone, and a site's is that within a sphere whose radius is about 0.4 of its atom's shortest bond.", "A label such as I1 counts that element's sites, in the structure's order.", "The values with spin–orbit coupling rest on a further run, with no atom moved and the spins started along c. All the others leave it out. A small change in an actinide's spin doesn't show that the coupling matters little.", "A partly filled 5f shell has several states in r²SCAN, and a calculation can end in one that is up to 0.1 eV per atom above the lowest, with another gap and another ranking of the magnetic orders.", "The moments on uranium are the spins alone, without the orbital moment, which opposes the spin and is usually as large or larger. The real moments on uranium, and their order, may be quite different, or they may vanish.", "r²SCAN puts the filled 5f levels of uranium too high and the empty ones too low, so the real gap may be much wider than r²SCAN's, as it was by 1.5 to 2 eV in our tests of three dioxides."], "caution": "Some of these results are doubtful; see the notes after them.", "structure": {"cell": {"a": 6.728, "b": 13.09, "c": 6.842, "beta": 104.86}, "sites": [["Li", "2a", 0, 0, 0], ["U", "2b", 0, 0.1022, 0.5], ["I", "4c", 0.2507, 0.9418, 0.7494], ["I", "4c", 0.2529, 0.2556, 0.7472], ["Cl", "4c", 0.2328, 0.0966, 0.2579]], "relaxed_in": "r²SCAN+rVV10", "starting_structure": "a calculated one, made by putting other elements into a structure from the Materials Project or the Crystallography Open Database and relaxing it with the learned potential PET-OMat"}, "values": {"magnetic_order": "antiferromagnetic", "kind_of_order_is_decided_in_this_method": true, "net_moment_μB_per_formula_unit": 0.0, "site_moments_μB": {"U": [1.27, -1.27], "I1": [0.05, -0.05], "I2": [0.06, -0.06], "Cl": [0.03, -0.03]}, "with_spin_orbit": {"sizes_of_spin_moments_μB": {"U": 1.15}}, "without_it_on_the_same_k_points": {"sizes_of_spin_moments_μB": {"U": 1.27}}, "list_of_orders": [{"order": "the ground state's order (spins opposed in none of the U–U pairs at 6.73 Å, all at 6.84 Å and none at 7.36 Å)", "energy_meV_per_magnetic_atom": -2.6}, {"order": "spins opposed in all of the U–U pairs at 6.73 Å, none at 6.84 Å and half at 7.36 Å", "energy_meV_per_magnetic_atom": -2.4}, {"order": "spins opposed in none of the U–U pairs at 6.73 Å, all at 6.84 Å and all at 7.36 Å", "energy_meV_per_magnetic_atom": -2.1}, {"order": "spins opposed in none of the U–U pairs at 6.73 Å, none at 6.84 Å and all at 7.36 Å", "energy_meV_per_magnetic_atom": -1.2}, {"order": "parallel spins", "energy_meV_per_magnetic_atom": 0}]}, "ground_state": {"method": "r²SCAN+rVV10", "program": "dft", "energy_above_hull_meV_per_atom": 28}, "notes_on_the_results": {"notes": ["By their coarse meshes of k-points, the list's energies can be several meV off.", "The crystal's relaxation moved far from the starting structure.", "Spins are parallel out to 6.73 Å, and opposed in all of the U–U pairs at 6.84 Å and in none at 7.36 Å. The spins form alternating (001) layers, 6.6 Å apart. With its spins parallel, the net moment is 1.00 μB per formula unit, which counts the spin outside the spheres too.", "This is the lowest state found from 11 collinear starts. The list's distances and energies, per U, are from rougher runs with fewer k-points, on the structure relaxed from parallel spins. With the full k-points, and relaxed only where that promised a gain, this state lies 2.6 meV per U below parallel spins. Relaxing this order promised next to no gain, so its structure is the one to which the parallel start relaxed. The list leaves out further states, from −0.7 up."]}}